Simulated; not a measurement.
{"formula": "MgV2O6", "space_group": "Pbcn", "property": "Seebeck coefficient against doping and temperature", "of": {"carriers": "electrons"}, "method": {"name": "Boltzmann equation at a constant relaxation time, on r²SCAN's bands with spin–orbit coupling", "program": "The DFT code and BoltzTraP2 26.3.1", "known_error": "In our only tests with gaps over 1 eV in r²SCAN, on three oxides and TiCoSb, whose gaps reach 2.2 eV, it fell short of all 14 measured coefficients, typically by a third. Our checks add no k-points between the lines that a note describes, so a value can occasionally be off by several times what they show, above all where many bands cross near an edge, as in a supercell."}, "notes": ["Each mass is that of one parabolic band with as many electrons and the same conductivity or Seebeck coefficient.", "The values without an axis are for grains of all orientations side by side.", "While one sign of carrier conducts, the coefficient depends on how the relaxation time changes with energy, and not on its length. The second set of values has scattering in proportion to the density of states, which in doped crystals missed measurements by more, nearly always falling short, and sometimes had the wrong sign.", "Doping only moves the Fermi level in the static crystal's bands, which is crude at 10²¹ per cm³. Phonon drag and polarons are left out, and whether the crystal can be so doped or so heated isn't calculated.", "The remaining notes are on the crystal's structure and ground state.", "A real form can lie above another if it is made at high pressure or temperature. DFT can also misrank two forms, as r²SCAN puts rutile above anatase, and hcp Co above bcc.", "In our tests on thirteen oxides of pentavalent V, the gap in r²SCAN was from 13% narrower than the measured one to 30% wider, and more often wider."], "caution": "Some of these results are doubtful; see the notes after them.", "structure": {"cell": {"a": 13.548, "b": 5.57, "c": 4.8}, "sites": [["Mg", "4c", 0, 0.1825, 0.25], ["V", "8d", 0.1624, 0.3154, 0.7452], ["O", "8d", 0.0837, 0.1219, 0.6022], ["O", "8d", 0.0986, 0.401, 0.0476], ["O", "8d", 0.2464, 0.3617, 0.4021]], "relaxed_in": "r²SCAN", "starting_structure": "a calculated one from the Materials Project"}, "values": {"net_doping_per_cm3": [1e+18, 1e+19, 1e+20, 1e+21], "seebeck_coefficient_microvolt_per_K": {"300 K": [-730, -531, -335, -156], "600 K": [-814, -615, -417, -222], "900 K": [-850, -652, -454, -256]}, "seebeck_coefficient_with_scattering_by_density_of_states_microvolt_per_K": {"300 K": [-665, -466, -270, -94], "600 K": [-759, -560, -363, -170], "900 K": [-809, -610, -412, -216]}, "seebeck_coefficient_by_axis_microvolt_per_K": {"a": {"300 K": [-712, -514, -319, -153], "600 K": [null, null, null, null], "900 K": [null, null, null, null]}, "b": {"300 K": [-710, -511, -315, -133], "600 K": [-790, -591, -393, -198], "900 K": [-832, -633, -435, -237]}, "c": {"300 K": [-747, -549, -352, -170], "600 K": [-824, -625, -427, -231], "900 K": [-855, -656, -458, -259]}}, "conductivity_over_relaxation_time_1e18_per_ohm_m_s": {"300 K": [0.0047, 0.047, 0.46, 4.0], "600 K": [0.0029, 0.029, 0.29, 2.7], "900 K": [0.002, 0.02, 0.2, 1.9]}, "conductivity_over_relaxation_time_by_axis_1e18_per_ohm_m_s": {"a": {"300 K": [0.0018, 0.017, 0.17, 1.3], "600 K": [null, null, null, null], "900 K": [null, null, null, null]}, "b": {"300 K": [0.0049, 0.049, 0.48, 3.8], "600 K": [0.0025, 0.025, 0.25, 2.2], "900 K": [0.0015, 0.015, 0.15, 1.4]}, "c": {"300 K": [0.0075, 0.075, 0.74, 6.8], "600 K": [0.0052, 0.052, 0.51, 4.8], "900 K": [0.0036, 0.036, 0.36, 3.4]}}, "fermi_level_above_the_conduction_band_bottom_eV": {"300 K": [-0.16, -0.1, -0.04, 0.03], "600 K": [-0.39, -0.27, -0.15, -0.02], "900 K": [-0.63, -0.46, -0.28, -0.09]}, "conductivity_mass_in_electron_masses": {"300 K": [6.0, 6.0, 6.1, 7.1], "600 K": [9.7, 9.7, 9.8, 11], "900 K": [14, 14, 14, 15]}, "seebeck_mass_in_electron_masses": {"300 K": [6.2, 6.2, 6.3, 6.5], "600 K": [6.0, 6.0, 6.0, 5.8], "900 K": [5.3, 5.3, 5.3, 5.1]}, "highest_power_factor_over_relaxation_time_1e10_W_per_m_K2_s": {"300 K": 9.7, "600 K": 13, "900 K": 12}, "doping_at_that_power_factor_per_cm3": {"300 K": 1e+21, "600 K": 1e+21, "900 K": 1e+21}, "seebeck_coefficient_at_that_power_factor_microvolt_per_K": {"300 K": -159, "600 K": -222, "900 K": -256}, "gap_of_these_bands_eV": 2.48}, "ground_state": {"method": "r²SCAN", "program": "dft", "energy_above_hull_meV_per_atom": 21, "magnetic_order": "none"}, "notes_on_the_results": {"notes": ["The electrons are so heavy that they may hop rather than move in bands, which the calculation assumes.", "The bands have a gap of 2.48 eV, against a gap of 2.48 eV without spin–orbit coupling.", "The sums count the calculated bands' states within 1.2 eV of the band edges, with BoltzTraP2's limit on the Fermi function's argument (fd._FD_XMAX) set to 60. For the second set, our script finds the mean squared velocity at each energy in bins of 0.005 meV, on up to eight randomly shifted k-meshes.", "BoltzTraP2 interpolated the bands from 288 k-points that symmetry leaves distinct, and misses further points near the edges by about 1 meV. The crystal's lattice planes lie up to 13.5 Å apart, so each k-point near a band edge was put on a line of 16 across the zone, at right angles to those planes. As a check, the sums were repeated with lines of half as many, and with a Fourier series that is smoother from one line to the next, each time with other random shifts. That changes the given tables of Seebeck coefficients and conductivities by 4% or less, with a coefficient's size taken as at least 86 μV/K and at most 500. Any that it changes by over 5%, or doesn't give, is null, as is an axis's coefficient wherever its conductivity is. So is any mass or power factor that rests on one, or itself changes by over 10%, or whose best doping isn't settled.", "The highest power factor is sought among the dopings of 10¹⁷ to 10²¹ per cm³ that give the coefficient the carriers' own sign, and leave the Fermi level within 0.5 eV of the gap. At 600 and 900 K it is still rising at one of those limits.", "The remaining notes are on the crystal's structure and ground state.", "The crystal lies 21 meV per atom above another structure of this formula, one built by analogy with a form of NiV₂O₆, in space group C2/c.", "Another structure of this formula, a measured one (COD 1522587) in space group C2/m, lies 8 meV per atom below the crystal."]}, "run_times": {"this_property": ["r²SCAN+SOC single point with band energies, 5 runs (36 atoms, 24 k-points): from 25 s (bands at 4 k-points) to 4.0 min (bands at 121 k-points) on 16 vCPUs, summing to 9.2 min.", "BoltzTraP2, band interpolation and Boltzmann transport, 3 runs (36 atoms, 39 bands): from 23 s (159 irreducible k-points) to 36 s (288 irreducible k-points) on 4 vCPUs (AMD EPYC), summing to 91 s.", "Together these used 2.5 vCPU-hours."]}}